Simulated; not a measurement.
{"formula": "Ag2HgGeTe2Se2", "space_group": "C2", "property": "electric field gradients and quadrupole couplings", "method": {"name": "r²SCAN+rVV10", "program": "dft", "known_error": "These runs use's own PAW data, which differ from the ground state's."}, "notes": ["The gradients are for atoms at rest. Vzz is the tensor's principal value of largest size. A coupling is the size of eQVzz/h, for the isotope's tabulated quadrupole moment Q (Stone, IAEA, INDC(NDS)-0833, 2021).", "Spin–orbit coupling is left out, which can move the gradients at and beside Hg and Te. In our tests it moved some heavy elements' by next to nothing, and Bi's in Bi₂Se₃ by over half.", "We haven't compared a gradient at Hg with measurement, so the known error doesn't cover it.", "The remaining notes are on the crystal's structure and ground state.", "The ground state's two gaps alone don't show whether spin–orbit coupling has inverted the bands.", "r²SCAN+rVV10 puts Cu's and Ag's filled d levels too high, so such a compound's gap is typically 0.6 to 1.1 eV too narrow, and can close."], "caution": "Some of these results are doubtful; see the notes after them.", "values": {"sites": {"Ag": {"Vzz_1e21_V_per_m2": -6.25, "asymmetry": 0.81}, "Hg": {"Vzz_1e21_V_per_m2": 21.4, "asymmetry": 0.79, "Vzz_axis": "at 82° to its shortest bond (to Te)", "isotope": "201Hg", "quadrupole_coupling_size_MHz": 200, "highest_NQR_line_MHz": 110}, "Ge": {"Vzz_1e21_V_per_m2": -1.51, "asymmetry": 0.38, "isotope": "73Ge", "quadrupole_coupling_size_MHz": 7.14, "highest_NQR_line_MHz": 1.18}, "Te": {"Vzz_1e21_V_per_m2": -39.7, "asymmetry": 0.99}, "Se": {"Vzz_1e21_V_per_m2": 28.7, "asymmetry": 0.5}}}, "structure": {"cell": {"a": 13.499, "b": 6.108, "c": 6.079, "beta": 115.28}, "sites": [["Ag", "4c", 0.2451, 0, 0.2891], ["Hg", "2a", 0, 0.4065, 0], ["Ge", "2b", 0, 0.9214, 0.5], ["Te", "4c", 0.1357, 0.1824, 0.8364], ["Se", "4c", 0.1112, 0.7208, 0.3556]], "relaxed_in": "r²SCAN+rVV10", "starting_structure": "a calculated one from the Open Quantum Materials Database"}, "ground_state": {"method": "r²SCAN+rVV10", "program": "dft", "energy_above_hull_meV_per_atom": 32, "magnetic_order": "none"}, "notes_on_the_results": {"notes": ["Where the asymmetry is near 1, Vzz's sign and axis say little.", "The remaining notes are on the crystal's structure and ground state.", "The crystal's relaxation moved far from the starting structure."]}, "run_times": {"this_property": ["r²SCAN+rVV10 single point with electric field gradients (8 atoms, 200 k-points): 64 s on 4 vCPUs (Intel Xeon)."]}}